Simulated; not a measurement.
{"formula": "GaSe", "space_group": "R-3m", "property": "Seebeck coefficient against doping and temperature", "of": {"carriers": "holes"}, "method": {"name": "Boltzmann equation at a constant relaxation time, on HSE06's bands with spin–orbit coupling, as our own script fitted them to its levels and r²SCAN's", "program": "The DFT code and BoltzTraP2 26.3.1", "known_error": "In our only tests with gaps over 1 eV in r²SCAN, on three oxides and TiCoSb, whose gaps reach 2.2 eV, it fell short of all 14 measured coefficients, typically by a third. Our checks add no k-points between the lines that a note describes, so a value can occasionally be off by several times what they show, above all where many bands cross near an edge, as in a supercell."}, "notes": ["Each mass is that of one parabolic band with as many holes and the same conductivity or Seebeck coefficient.", "The values without an axis are for grains of all orientations side by side.", "While one sign of carrier conducts, the coefficient depends on how the relaxation time changes with energy, and not on its length. The second set of values has scattering in proportion to the density of states, which in doped crystals missed measurements by more, nearly always falling short, and sometimes had the wrong sign.", "The highest power factor is sought among the dopings of 10¹⁷ to 10²¹ per cm³ that give the coefficient the carriers' own sign, and leave the Fermi level within 0.5 eV of the gap.", "Doping only moves the Fermi level in the static crystal's bands, which is crude at 10²¹ per cm³. Phonon drag and polarons are left out, and whether the crystal can be so doped or so heated isn't calculated.", "The remaining notes are on the crystal's structure and ground state.", "The gap in r²SCAN+rVV10 is typically 20 to 30% too narrow, by our tests."], "structure": {"cell": {"a": 3.765, "c": 24.049}, "sites": [["Ga", "6c", 0, 0, 0.0504], ["Se", "6c", 0, 0, 0.235]], "relaxed_in": "r²SCAN+rVV10", "starting_structure": "a calculated one from the Alexandria database"}, "values": {"net_doping_per_cm3": [1e+18, 1e+19, 1e+20, 1e+21], "seebeck_coefficient_microvolt_per_K": {"300 K": [424, 232, 80, 19], "600 K": [516, 320, 143, 37], "900 K": [571, 374, 188, 56]}, "seebeck_coefficient_with_scattering_by_density_of_states_microvolt_per_K": {"300 K": [374, 185, 48, 6], "600 K": [464, 269, 99, 13], "900 K": [517, 321, 138, 21]}, "seebeck_coefficient_by_axis_microvolt_per_K": {"a": {"300 K": [434, 242, 91, 25], "600 K": [534, 338, 161, 51], "900 K": [595, 398, 211, 75]}, "c": {"300 K": [422, 230, 77, 15], "600 K": [512, 316, 137, 31], "900 K": [564, 367, 180, 47]}}, "conductivity_over_relaxation_time_1e18_per_ohm_m_s": {"300 K": [0.079, 0.77, 6.8, 46], "600 K": [0.07, 0.69, 6.4, 45], "900 K": [0.064, 0.64, 6.0, 44]}, "conductivity_over_relaxation_time_by_axis_1e18_per_ohm_m_s": {"a": {"300 K": [0.021, 0.21, 2.1, 22], "600 K": [0.021, 0.21, 2.1, 22], "900 K": [0.021, 0.21, 2.2, 22]}, "c": {"300 K": [0.19, 1.9, 16, 93], "600 K": [0.17, 1.7, 15, 91], "900 K": [0.15, 1.5, 14, 88]}}, "undoped_seebeck_coefficient_microvolt_per_K": {"900 K": -329}, "undoped_seebeck_coefficient_with_scattering_by_density_of_states_microvolt_per_K": {"900 K": -765}, "undoped_seebeck_coefficient_by_axis_microvolt_per_K": {"a": {"900 K": -828}, "c": {"900 K": 274}}, "undoped_conductivity_over_relaxation_time_1e18_per_ohm_m_s": {"900 K": 0.00013}, "undoped_conductivity_over_relaxation_time_by_axis_1e18_per_ohm_m_s": {"a": {"900 K": 0.00011}, "c": {"900 K": 0.00018}}, "undoped_carriers_of_each_sign_per_cm3": {"900 K": 730000000000000.0}, "fermi_level_below_the_valence_band_top_eV": {"300 K": [-0.06, 0.0, 0.12, 0.49], "600 K": [-0.18, -0.06, 0.1, 0.49], "900 K": [-0.33, -0.15, 0.06, 0.48]}, "conductivity_mass_in_electron_masses": {"300 K": [0.36, 0.36, 0.42, 0.62], "600 K": [0.4, 0.41, 0.44, 0.62], "900 K": [0.44, 0.44, 0.47, 0.64]}, "seebeck_mass_in_electron_masses": {"300 K": [0.58, 0.59, 0.6, 0.62], "600 K": [0.6, 0.6, 0.61, 0.63], "900 K": [0.61, 0.61, 0.62, 0.63]}, "highest_power_factor_over_relaxation_time_1e10_W_per_m_K2_s": {"300 K": 5.0, "600 K": 13, "900 K": 22}, "doping_at_that_power_factor_per_cm3": {"300 K": 4e+19, "600 K": 1e+20, "900 K": 2e+20}, "seebeck_coefficient_at_that_power_factor_microvolt_per_K": {"300 K": 139, "600 K": 143, "900 K": 147}, "gap_of_these_bands_eV": 1.67}, "ground_state": {"method": "r²SCAN+rVV10", "program": "dft", "energy_above_hull_meV_per_atom": 0, "magnetic_order": "none"}, "notes_on_the_results": {"notes": ["The bands are r²SCAN's, corrected by a fit to HSE06's own levels at 58 k-points. Near the edges the fit misses a point that is left out of it by about 2 meV, on average.", "The bands have a gap of 1.67 eV, against a gap of 1.30 eV in r²SCAN with spin–orbit coupling.", "Within 0.3 eV of their top, the valence bands have maxima at the zone-boundary point k = (0, 0, 1.5) (one valley). Here k is in the reciprocal axes of the conventional cell. Valleys with a barrier of under 15 meV between them count as one. Where two bands cross, the interpolation can make the crossing look like a valley.", "The sums count the calculated bands' states within 1.2 eV of the band edges, with BoltzTraP2's limit on the Fermi function's argument (fd._FD_XMAX) set to 60. For the second set, our script finds the mean squared velocity at each energy in bins of 0.005 meV, on up to eight randomly shifted k-meshes.", "BoltzTraP2 interpolated the bands from 892 k-points that symmetry leaves distinct, and misses further points near the edges by about 1 meV. The crystal's lattice planes lie up to 8.0 Å apart, so each k-point near a band edge was put on a line of 16 across the zone, at right angles to those planes. As a check, the sums were repeated with lines of half as many, and with a Fourier series that is smoother from one line to the next, each time with other random shifts. That changes the given tables of Seebeck coefficients and conductivities by 1% or less, with a coefficient's size taken as at least 86 μV/K and at most 500.", "The undoped values hang on the gap, and the coefficient above all on the assumption that electrons and holes have the same relaxation time. At 900 K they hold only for a perfect crystal, since a real one's defects can outnumber so few carriers. At 300 and 600 K so few carriers cross the gap that they aren't given."]}, "run_times": {"this_property": ["r²SCAN single point, 2 runs (4 atoms): 4 s (100 k-points) and 6 s (400 k-points) on 4 vCPUs (AMD EPYC).", "r²SCAN single point with band energies, 2 runs (4 atoms, 100 k-points): 6 s (bands at 80 k-points) and 6 s (bands at 7 k-points) on 4 vCPUs (AMD EPYC).", "r²SCAN+SOC single point with band energies, 5 runs (4 atoms, 100 k-points): from 7 s (bands at 10 k-points) to 16 s (bands at 81 k-points) on 4 vCPUs (AMD EPYC), summing to 51 s.", "r²SCAN+SOC single point with band energies (4 atoms, 100 k-points, bands at 126 k-points): 9 s on 16 vCPUs (AMD EPYC).", "Gaussian-process model of a hybrid's correction to the bands, 3 runs: 1 s each on 4 vCPUs (Intel Xeon), summing to 3 s.", "HSE06+SOC single point with band energies, 2 runs (4 atoms, 64 k-points, light settings): 39 s (bands at 20 k-points) and 53 s (bands at 28 k-points) on 16 vCPUs (AMD EPYC).", "r²SCAN+SOC single point with band energies, 3 runs (4 atoms, 100 k-points): from 18 s (bands at 224 k-points) to 22 s (bands at 223 k-points) on 16 vCPUs (Intel Xeon), summing to 62 s.", "BoltzTraP2, band interpolation and Boltzmann transport, 3 runs (4 atoms, 3 bands): from 18 s to 39 s (both of those: 892 irreducible k-points) on 4 vCPUs (AMD EPYC), summing to 95 s.", "BoltzTraP2, band interpolation and search for valleys (4 atoms, 3 bands, 227 irreducible k-points): 11 s on 4 vCPUs (AMD EPYC).", "Together these used 56 vCPU-minutes."]}}